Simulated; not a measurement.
{"formula": "Ni2CoSe4", "space_group": "Cm", "property": "magnetocrystalline anisotropy and orbital moments", "method": {"name": "r²SCAN with spin–orbit coupling, in the projected form, by second variation, summed by tetrahedra, without the spins' canting", "program": "dft", "known_error": "On 20 ferromagnetic metals in our tests, given their measured structures and orders, it had the measured easy direction for 16 and the anisotropy constant within a factor of two for 10, but another order can reverse its sign. r²SCAN has no unique form for spins that can tilt. On 60 random magnets with small cells, in the DFT code but with smearing, older PAW data and coarser k-meshes, the spin–orbit part in its multicollinear form, which we trust less, differed from the projected form's by a median of 21%, and had the other sign for 6."}, "notes": ["The anisotropy is for 0 K, and includes the dipolar energy. We haven't tested the orbital moments against measurements.", "The remaining notes are on the crystal's structure and ground state.", "Without a U, r²SCAN can turn an insulating sulfide or selenide with moments into a metal, as r²SCAN did GaV₄S₈ in our tests, though most such metals had no gap in HSE06 either.", "r²SCAN can give a metal moments that are too large, or that the real one lacks, and can choose the wrong order."], "values": {"anisotropy_constant_MJ_per_m3": 0.78, "anisotropy_energy_meV_per_magnetic_atom": 0.29, "easy_axis": "[1 0 0.98]", "hard_axis": "b", "direction_is_clear_of_the_k_point_error": true, "orbital_moments_μB": {"spins along [1 0 0.98]": {"Ni1": 0.041, "Ni2": 0.053, "Co": 0.005, "Se1": 0.0, "Se2": 0.002, "Se4": -0.003}, "spins along c": {"Ni1": 0.042, "Ni2": 0.051, "Co": 0.002, "Se1": 0.003, "Se2": 0.01, "Se4": -0.001}}}, "structure": {"cell": {"a": 12.253, "b": 3.577, "c": 6.17, "beta": 119.54}, "sites": [["Ni", "2a", 0, 0, 0], ["Ni", "2a", 0.255, 0, 0.2803], ["Co", "2a", 0.5176, 0, 0.551], ["Se", "2a", 0.1338, 0, 0.8091], ["Se", "2a", 0.3856, 0, 0.7262], ["Se", "2a", 0.6235, 0, 0.304], ["Se", "2a", 0.8943, 0, 0.2528]], "relaxed_in": "r²SCAN", "starting_structure": "a calculated one from the Materials Project"}, "ground_state": {"method": "r²SCAN", "program": "dft", "energy_above_hull_meV_per_atom": 56, "magnetic_order": "ferrimagnetic"}, "notes_on_the_results": {"notes": ["In the calculated order, spins are opposed in all of the Ni1–Ni2 pairs at 2.72 Å and in none of the Ni1–Ni1 pairs at 3.58 Å. An element's sites are numbered as they come in the structure. The real crystal's pattern can be another.", "Spin–orbit coupling is added to the collinear state by second variation. In r²SCAN the spin moments within atomic spheres are Ni1 −0.75, Ni2 0.83 μB.", "The easiest direction is [1 0 0.98]. Spins along c cost 0.286 meV per magnetic atom more, and along b, the hardest, 0.357. The barrier between the first two is K = 0.78 MJ/m³, to within about 0.10 from the k-points and how they are summed.", "In meV per magnetic atom, the energy along c less that along [1 0 0.98] is made of +0.211 from spin–orbit coupling in second variation with smearing, +0.076 from removing the smearing and −0.002 from the dipolar fields between the atoms (without a sample's shape). Half the change in each element's spin–orbit energy is Ni +0.005, Co −0.001, Se +0.193. That splits what two elements cause together equally between them, and would add up to the first part if second order were exact.", "Orbital moments are means over a site's atoms, projected on orthogonalised (Löwdin) atomic orbitals, in second variation, and positive where parallel to the atom's spin.", "The dipolar part is summed over the spin density of the run without spin–orbit coupling. It leaves out each atom's field on itself, taking an atom to be all the points that lie nearest to it.", "In its projected form, r²SCAN sees the spin density only along the direction that is being tested, so a tilt of the spins away from that direction has no exchange field. Symmetry lets the spins cant when they lie along some of these directions. The projected form leaves out the energy of that canting, which can exceed the whole anisotropy, and reverse its sign.", "The finest k-mesh has 10,368 points. The directions' energies are summed on it by tetrahedra, which have no smearing but converge more slowly with the k-mesh. The density, the spin and orbital moments and the elements' shares have a Gaussian smearing of 0.1 eV. The PAW data and the cutoff, of 561 eV, are the defaults of the DFT code.", "The remaining notes are on the crystal's structure and ground state.", "The crystal lies 56 meV per atom above another structure of this formula, one built by analogy with a form of Ni₂CoS₄, in space group Imma."]}, "run_times": {"this_property": ["r²SCAN single point (7 atoms, 384 k-points, spin-polarised): 37 s on 8 vCPUs (Intel Xeon).", "NumPy and SciPy, dipolar sum over the spin density: 3 s on 8 vCPUs (Intel Xeon).", "r²SCAN single point with force-theorem magnetic anisotropy, continued from the converged state, 3 runs (7 atoms, 384 k-points, spin-polarised): from 2.0 min to 16 min (10,368-point k-mesh for the non-self-consistent bands) on 8 vCPUs (Intel Xeon), summing to 26 min.", "Together these used 3.6 vCPU-hours."]}}